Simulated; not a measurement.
{"formula": "Gd2Zr2O7", "space_group": "Fd-3m", "property": "shifts of the vibrations at Γ with pressure", "method": {"name": "harmonic modes at Γ, from force constants by displacements in r²SCAN, in cells with 2% less and more volume, with the shape and atoms relaxed, in the same magnetic order", "program": "The DFT code, with our own scripts for the modes and their slopes", "known_error": "We haven't tested a magnet's slopes against measurement, but in 14 insulators without moments, half of 62 measured slopes, all under 10 cm⁻¹ per GPa, were met within 0.4."}, "notes": ["A Grüneisen parameter is −d ln ν/d ln V, and a slope is that times the frequency over the bulk modulus, both at zero pressure and 0 K.", "Under 50 cm⁻¹ neither a Grüneisen parameter nor a slope counts as a value, since a small error in the forces can change them much.", "In our tests, two codes' Grüneisen parameters differed by up to 0.15 for lines above 170 cm⁻¹, and mostly by up to 0.4 for those from 90 to 150, and none under 90 was compared. For a line near 90 cm⁻¹ that pressure softens fast, they were −5.9 and −4.4.", "Polar modes are taken at their transverse frequencies.", "The magnetic order lowers the symmetry, and so splits some lines. Their means are given.", "The remaining notes are on the crystal's structure and ground state.", "The gap in r²SCAN is typically 20 to 30% too narrow, by our tests.", "r²SCAN can choose the wrong magnetic order, or give one to a crystal that really has none."], "caution": "The crystal's structure or ground state is in some doubt; see the notes after the results.", "values": {"highest_mode_slope_cm-1_per_GPa": 4.5, "highest_mode_gruneisen_parameter": 1.03, "least_gruneisen_parameter_of_modes_from_50_cm-1": 0.8, "modes": [{"frequency_cm-1": 39, "symmetry": "T2u", "allowed_in": "neither Raman nor infrared", "gruneisen_parameter": null, "slope_cm-1_per_GPa": null, "kinetic_energy_and_motion": "Gd 99%"}, {"frequency_cm-1": 76, "symmetry": "Eu", "allowed_in": "neither Raman nor infrared", "gruneisen_parameter": 10.4, "slope_cm-1_per_GPa": 4.5, "kinetic_energy_and_motion": "Gd 93%"}, {"frequency_cm-1": 83, "symmetry": "T1u", "allowed_in": "infrared", "gruneisen_parameter": 6.3, "slope_cm-1_per_GPa": 3.0, "kinetic_energy_and_motion": "Gd 45%, Zr 37%, O 18%"}, {"frequency_cm-1": 112, "symmetry": "T1u", "allowed_in": "infrared", "gruneisen_parameter": 1.9, "slope_cm-1_per_GPa": 1.2, "kinetic_energy_and_motion": "Gd 76%"}, {"frequency_cm-1": 116, "symmetry": "Eu", "allowed_in": "neither Raman nor infrared", "gruneisen_parameter": 1.2, "slope_cm-1_per_GPa": 0.8, "kinetic_energy_and_motion": "O 61%, Zr 38%"}, {"frequency_cm-1": 131, "symmetry": "T2u", "allowed_in": "neither Raman nor infrared", "gruneisen_parameter": 1.6, "slope_cm-1_per_GPa": 1.2, "kinetic_energy_and_motion": "Zr 95%"}, {"frequency_cm-1": 184, "symmetry": "T1u", "allowed_in": "infrared", "gruneisen_parameter": 1.12, "slope_cm-1_per_GPa": 1.2, "kinetic_energy_and_motion": "Zr 47%, O 39%"}, {"frequency_cm-1": 197, "symmetry": "T1u", "allowed_in": "infrared", "gruneisen_parameter": 2.08, "slope_cm-1_per_GPa": 2.3, "kinetic_energy_and_motion": "O 91%"}, {"frequency_cm-1": 216, "symmetry": "A2u", "allowed_in": "neither Raman nor infrared", "gruneisen_parameter": 2.01, "slope_cm-1_per_GPa": 2.5, "kinetic_energy_and_motion": "Gd 85%"}, {"frequency_cm-1": 238, "symmetry": "T1g", "allowed_in": "neither Raman nor infrared", "gruneisen_parameter": 1.92, "slope_cm-1_per_GPa": 2.6, "kinetic_energy_and_motion": "O 100%"}, {"frequency_cm-1": 296, "symmetry": "T2u", "allowed_in": "neither Raman nor infrared", "gruneisen_parameter": 1.7, "slope_cm-1_per_GPa": 2.9, "kinetic_energy_and_motion": "O 97%"}, {"frequency_cm-1": 297, "symmetry": "A2u", "allowed_in": "neither Raman nor infrared", "gruneisen_parameter": 0.8, "slope_cm-1_per_GPa": 1.3, "kinetic_energy_and_motion": "Zr 96%"}, {"frequency_cm-1": 303, "symmetry": "T2g", "allowed_in": "Raman", "gruneisen_parameter": 2.02, "slope_cm-1_per_GPa": 3.5, "kinetic_energy_and_motion": "O 100%"}, {"frequency_cm-1": 321, "symmetry": "T1u", "allowed_in": "infrared", "gruneisen_parameter": 1.97, "slope_cm-1_per_GPa": 3.6, "kinetic_energy_and_motion": "O 50%, Zr 44%"}, {"frequency_cm-1": 325, "symmetry": "Eg", "allowed_in": "Raman", "gruneisen_parameter": 2.0, "slope_cm-1_per_GPa": 3.7, "kinetic_energy_and_motion": "O 100%"}, {"frequency_cm-1": 359, "symmetry": "A2u", "allowed_in": "neither Raman nor infrared", "gruneisen_parameter": 0.97, "slope_cm-1_per_GPa": 2.0, "kinetic_energy_and_motion": "O 88%"}, {"frequency_cm-1": 384, "symmetry": "T1u", "allowed_in": "infrared", "gruneisen_parameter": 1.87, "slope_cm-1_per_GPa": 4.1, "kinetic_energy_and_motion": "O 81%, Zr 17%; stretches Zr–O"}, {"frequency_cm-1": 395, "symmetry": "Eu", "allowed_in": "neither Raman nor infrared", "gruneisen_parameter": 1.28, "slope_cm-1_per_GPa": 2.9, "kinetic_energy_and_motion": "Zr 60%, O 34%; stretches Zr–O"}, {"frequency_cm-1": 399, "symmetry": "T2g", "allowed_in": "Raman", "gruneisen_parameter": 1.46, "slope_cm-1_per_GPa": 3.3, "kinetic_energy_and_motion": "O 100%"}, {"frequency_cm-1": 496, "symmetry": "A1g", "allowed_in": "Raman", "gruneisen_parameter": 1.09, "slope_cm-1_per_GPa": 3.1, "kinetic_energy_and_motion": "O 100%"}, {"frequency_cm-1": 511, "symmetry": "T1u", "allowed_in": "infrared", "gruneisen_parameter": 1.34, "slope_cm-1_per_GPa": 3.9, "kinetic_energy_and_motion": "O 91%; stretches Zr–O"}, {"frequency_cm-1": 521, "symmetry": "T2g", "allowed_in": "Raman", "gruneisen_parameter": 1.21, "slope_cm-1_per_GPa": 3.5, "kinetic_energy_and_motion": "O 100%"}, {"frequency_cm-1": 577, "symmetry": "T1g", "allowed_in": "neither Raman nor infrared", "gruneisen_parameter": 1.48, "slope_cm-1_per_GPa": 4.8, "kinetic_energy_and_motion": "O 100%; stretches Zr–O"}, {"frequency_cm-1": 588, "symmetry": "T2u", "allowed_in": "neither Raman nor infrared", "gruneisen_parameter": 1.53, "slope_cm-1_per_GPa": 5.1, "kinetic_energy_and_motion": "O 98%; stretches Zr–O"}, {"frequency_cm-1": 769, "symmetry": "T2g", "allowed_in": "Raman", "gruneisen_parameter": 1.03, "slope_cm-1_per_GPa": 4.5, "kinetic_energy_and_motion": "O 100%; stretches Zr–O"}], "bulk_modulus_GPa": 177}, "measured": ["Measured: bulk modulus 174 GPa (ultrasonic pulse-echo).", "Measured: bulk modulus 154 GPa (powder, high-pressure X-ray diffraction)."], "structure": {"origin_choice": 2, "cell": {"a": 10.572}, "sites": [["Gd", "16c", 0, 0, 0], ["Zr", "16d", 0.5, 0.5, 0.5], ["O", "8a", 0.125, 0.125, 0.125], ["O", "48f", 0.4122, 0.125, 0.125]], "relaxed_in": "r²SCAN", "starting_structure": "a calculated one from the Materials Project"}, "ground_state": {"method": "r²SCAN", "program": "dft", "energy_above_hull_meV_per_atom": 19, "magnetic_order": "antiferromagnetic"}, "notes_on_the_results": {"notes": ["A separate calculation of its harmonic spectrum, by frozen waves, found no imaginary mode at its own wavevectors.", "The remaining notes are on the crystal's structure and ground state.", "Learned potentials relaxed some other structures of this formula and put them higher, and DFT didn't calculate them, so one may still be lower."]}, "run_times": {"this_property": ["r²SCAN relaxation in a fixed cell, 5 runs (22 atoms, 5×5×5 k-mesh, spin-polarised): from 16 s (1 step) to 39 s (3 steps) on 16 vCPUs (AMD EPYC), summing to 2.1 min.", "r²SCAN finite-difference Γ-point phonons with their ground state, 3 runs (22 atoms, 3×3×3 k-mesh, spin-polarised): 4.1 to 4.6 min each on 16 vCPUs, summing to 13 min.", "Together these used 4.1 vCPU-hours."]}}